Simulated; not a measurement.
{"material": "amorphous Ge₂₈Te₄₈Se₂₄", "nominal_atomic_percent": {"Ge": 28.0, "Se": 24.0, "Te": 48.0}, "how_its_cells_were_made": "A learned potential (a NEP) cooled 6 melts of about 100 atoms (starting temperature 1200 K) at 0.7 K/ps, under 0.3 GPa, and another, PET-MAD, annealed them. VASP, in r²SCAN+rVV10 without spin, then relaxed each glass's atoms and volume at 0 K. The melts were cooled under a load, which was chosen to bring six trial glasses near their measured densities. So fast a quench leaves more disorder than a real glass has, and the composition may really crystallise or unmix.", "cell": "Number 5 of 6. One cell's values scatter about the glass's.", "atoms_in_the_cell": {"Ge": 28, "Se": 24, "Te": 48}, "structure": {"method": "A learned potential's quench, last relaxed in r²SCAN+rVV10 by our DFT code.", "cubic_cell_side_angstrom": 14.846, "positions_angstrom": {"Ge": [[11.93, 10.19, 8.31], [7.31, 9.38, 13.5], [8.55, 2.51, 2.71], [14.75, 8.12, 9.58], [8.74, 14.68, 5.08], [0.06, 12.07, 2.04], [2.28, 14.6, 0.97], [13.67, 13.6, 8.74], [2.19, 3.5, 1.77], [14.6, 1.35, 3.58], [11.06, 6.54, 9.14], [1.88, 0.14, 9.6], [11.85, 12.17, 11.45], [4.73, 9.51, 1.7], [4.88, 3.62, 13.65], [4.09, 7.55, 13.7], [1.0, 6.3, 3.82], [4.38, 11.97, 8.86], [13.59, 9.01, 3.23], [6.13, 11.26, 5.29], [14.77, 1.38, 10.62], [9.79, 6.13, 13.17], [3.01, 3.85, 10.4], [12.6, 3.78, 4.6], [13.79, 11.94, 5.44], [7.71, 11.56, 1.74], [11.46, 0.81, 12.32], [10.27, 12.86, 14.74]], "Se": [[4.8, 9.77, 13.29], [3.31, 9.92, 8.19], [3.55, 1.69, 9.15], [10.35, 13.93, 11.05], [7.03, 2.98, 4.51], [14.27, 9.94, 8.12], [14.1, 12.48, 10.82], [12.29, 7.08, 2.67], [0.46, 3.7, 10.41], [12.94, 6.94, 10.57], [14.02, 10.07, 1.15], [1.05, 1.76, 0.6], [2.77, 3.13, 12.79], [10.86, 10.28, 10.42], [0.84, 8.63, 4.31], [12.91, 0.97, 9.22], [10.25, 1.04, 3.63], [12.18, 10.24, 4.62], [5.88, 12.44, 3.0], [12.06, 11.65, 13.74], [14.03, 5.69, 5.35], [4.12, 7.19, 1.16], [13.81, 0.92, 12.77], [0.68, 13.1, 0.02]], "Te": [[6.32, 0.52, 4.18], [10.84, 8.16, 7.09], [6.94, 7.02, 4.25], [0.84, 9.21, 11.79], [8.91, 6.53, 10.75], [4.75, 8.24, 9.41], [12.89, 6.99, 0.18], [2.2, 2.96, 4.33], [9.54, 4.85, 2.1], [11.71, 12.65, 7.21], [13.39, 1.79, 5.99], [7.01, 0.95, 1.2], [10.46, 2.96, 11.27], [2.61, 14.24, 3.56], [7.16, 0.74, 8.82], [1.79, 6.77, 12.63], [7.29, 6.26, 6.84], [12.94, 3.02, 2.2], [1.08, 13.73, 7.44], [10.12, 12.16, 2.39], [4.54, 13.76, 14.71], [4.69, 8.68, 4.45], [5.24, 4.49, 7.56], [2.94, 12.95, 10.92], [6.82, 3.37, 9.54], [5.74, 5.85, 12.43], [6.74, 11.63, 9.91], [10.89, 4.16, 8.05], [7.08, 9.3, 8.42], [4.51, 13.19, 6.58], [6.97, 2.0, 13.25], [7.48, 8.98, 1.42], [10.34, 4.83, 5.42], [8.86, 12.08, 5.44], [10.75, 0.57, 14.8], [3.34, 5.58, 4.64], [7.74, 12.2, 13.98], [0.87, 5.74, 1.25], [13.25, 13.67, 3.3], [1.64, 6.66, 8.26], [2.17, 11.52, 3.51], [0.08, 4.48, 7.64], [7.76, 5.51, 14.8], [11.76, 4.41, 13.28], [10.77, 8.4, 13.92], [4.73, 3.63, 1.4], [9.44, 0.97, 7.32], [4.98, 14.84, 12.24]]}}, "density": {"method": "The volume that VASP's r²SCAN+rVV10 gave after the learned potential's quench.", "known_error": "It was about 4% under the measured density in 32 chalcogenide glasses and films.", "g_per_cm3": 5.1}, "thermal_conductivity": {"method": "Calculated by the harmonic theory of Allen and Feldman, in r²SCAN+rVV10 without spin, by our plane-wave PAW DFT code. That relaxed the cell's atoms again at its volume, to 0.003 eV/Å, and found its force constants by perturbation theory, at 300 eV and Γ. They were interpolated to 4×4×4 wavevectors, with the long-ranged forces of the Born charges. A mode's diffusivity sums its couplings to the others by the heat flux, and we gave that sum's delta function a Gaussian's standard deviation of 0.32 meV, which is four spacings of the lower half of the modes. The modes have Bose–Einstein statistics, and the structure is frozen at every temperature. Anharmonicity, the long free paths of sound waves, any electrons' heat and a film's interfaces are left out.", "known_error": "It usually reads low, and it failed its check on changes. For about 35 chalcogenide glasses and films at room temperature, it gave a median of about 0.75 of the measured value, and 0.6 to 1.15 for eight in ten. Most bulk selenides read about 0.7, as did Ge₂Sb₂Te₅, the best-measured film, while one laboratory's films and two Te-rich glasses mostly read high. It followed the changes among bulk Ge–Ga–Se glasses, but among like tellurides it did worse than assuming none. Other temperatures are unchecked, and many such glasses soften or crystallise below 600 K.", "cautions": ["Some of these results are doubtful; see the notes after them."], "at_300_k_w_per_m_k": 0.136, "along_x_y_and_z_at_300_k_w_per_m_k": [0.121, 0.155, 0.132], "by_temperature_w_per_m_k": {"100 K": 0.127, "150 K": 0.132, "200 K": 0.134, "250 K": 0.135, "300 K": 0.136, "400 K": 0.136, "500 K": 0.137, "600 K": 0.137}, "notes_on_the_results": {"cautions": ["In this cell, some interpolated modes away from Γ are imaginary, and are left out."]}}, "dielectric_response": {"method": "Perturbation theory in r²SCAN+rVV10 by our DFT code, on one shifted k-point, with the ions' part from the harmonic modes at Γ. One soft mode can dominate that part in a cell.", "known_error": "These weren't checked against measurements, and defect levels in a quenched cell's gap can inflate them. In 99 chalcogenide cells the electronic constant was a median 6% above that of a method in VASP, and the static one 9%. In this cell, the program warned that the k-points may be too few for this response.", "electronic_dielectric_constant": 13.3, "static_dielectric_constant": 26.5, "mean_born_charges_e": {"Ge": 2.34, "Se": -1.64, "Te": -0.55}}, "run_times": ["r²SCAN+rVV10 relaxation, perturbation theory with a field and Allen–Feldman sums in our DFT code (100 atoms): 3,297 s on 16 vCPUs (AMD EPYC)."]}